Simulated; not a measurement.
{"formula": "Y2Ti2O7", "space_group": "Cmc2_1", "property": "spin–orbit splittings at the band edges", "method": {"name": "r²SCAN with spin–orbit coupling", "program": "dft", "known_error": "In our tests on 11 semiconductors with no atom heavier than tellurium, r²SCAN's split-off energies were typically 5% under the measured ones (in Carrier and Wei, arXiv:cond-mat/0403409), while its gaps are usually too narrow, and its spin splittings have had only one test against measurement (Sakano et al., arXiv:1205.3005)."}, "notes": ["The bands, and so the gap, were made self-consistent with spin–orbit coupling, with no atom moved.", "Coordinates of k are in the reciprocal axes of the conventional cell.", "The remaining notes are on the crystal's structure and ground state.", "In a wide-gap oxide of Ti, V, Nb, Ta, Mo or W, the gap in r²SCAN is typically 0 to 15% below the measured edge of absorption, by our tests."], "caution": "The crystal's structure or ground state is in some doubt; see the notes after the results.", "values": {"r²SCAN_gap_without_the_coupling_eV": 3.74, "r²SCAN_gap_with_the_coupling_eV": 3.74, "valence_top_at": "near k = (0.44, 1, 0.25)", "conduction_bottom_at": "near k = (0, 1, 0.25)", "valence_spin_splitting_meV": 1, "conduction_spin_splitting_meV": 0}, "structure": {"cell": {"a": 3.704, "b": 25.003, "c": 5.611}, "sites": [["Y", "4a", 0, 0.0472, 0], ["Y", "4a", 0, 0.206, 0.4433], ["Ti", "4a", 0, 0.3377, 0.5011], ["Ti", "4a", 0, 0.4338, 0.0271], ["O", "4a", 0, 0.046, 0.5845], ["O", "4a", 0, 0.1476, 0.0683], ["O", "4a", 0, 0.2771, 0.707], ["O", "4a", 0, 0.2982, 0.235], ["O", "4a", 0, 0.3711, 0.8945], ["O", "4a", 0, 0.4113, 0.3652], ["O", "4a", 0, 0.4789, 0.7551]], "relaxed_in": "r²SCAN", "starting_structure": "a guess, made by putting other elements into another crystal's structure, and relaxing or resizing it with learned potentials"}, "ground_state": {"method": "r²SCAN", "program": "dft", "energy_above_hull_meV_per_atom": 61, "magnetic_order": "none"}, "notes_on_the_results": {"notes": ["Without the coupling, neither edge is a threefold level that lies clear of the other bands, so no split-off energy is given.", "Spins at the valence edge: the band's two branches lie within 1 meV of each other. The edge is a valley away from the k-points at which time reversal makes them meet, so it has no linear coefficient.", "Spins at the conduction edge: the band's two branches lie within 1 meV of each other. The edge is a valley away from the k-points at which time reversal makes them meet, so it has no linear coefficient.", "The remaining notes are on the crystal's structure and ground state.", "The crystal lies 61 meV per atom above another structure of this formula, one built by analogy with a form of Nd₂Ti₂O₇, in space group P2_1.", "Another structure of this formula, a measured one (COD 4030878) in space group Fd-3m, lies 52 meV per atom below the crystal."]}, "run_times": {"this_property": ["r²SCAN+SOC single point with band energies (22 atoms, 48 k-points, with a search for the band edges over many further k-points): 62 s on 16 vCPUs (AMD EPYC)."]}}